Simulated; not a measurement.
{"formula": "LiBeSb", "space_group": "P6_3mc", "property": "electric field gradients and quadrupole couplings", "method": {"name": "r²SCAN", "program": "dft", "known_error": "In our tests on 74 crystals, 83 quadrupole couplings of various elements lay typically 10% from the measured ones, and within 25% four times in five, though small ones can be far off."}, "notes": ["The gradients are for atoms at rest. Vzz is the tensor's principal value of largest size. A coupling is the size of eQVzz/h, for the isotope's tabulated quadrupole moment Q (Stone, IAEA, INDC(NDS)-0833, 2021).", "Spin–orbit coupling is left out, which can move the gradients at and beside Sb. In our tests it moved some heavy elements' by next to nothing, and Bi's in Bi₂Se₃ by over half.", "The remaining notes are on the crystal's structure and ground state.", "A real form can lie above another if it is made at high pressure or temperature. DFT can also misrank two forms, as r²SCAN puts rutile above anatase, and hcp Co above bcc.", "With spin–orbit coupling a gap in r²SCAN is usually too narrow, so it needn't be nearer the real one than the gap without."], "caution": "The crystal's structure or ground state is in some doubt; see the notes after the results.", "values": {"sites": {"Li": {"Vzz_1e21_V_per_m2": 0.024, "asymmetry": 0.0, "isotope": "7Li", "quadrupole_coupling_size_MHz": 0.023, "highest_NQR_line_MHz": 0.012}, "Be": {"Vzz_1e21_V_per_m2": 0.1, "asymmetry": 0.0, "isotope": "9Be", "quadrupole_coupling_size_MHz": 0.128, "highest_NQR_line_MHz": 0.064}, "Sb": {"Vzz_1e21_V_per_m2": 2.65, "asymmetry": 0.0, "Vzz_axis": "along c (towards a neighbouring Be)", "isotope": "121Sb", "quadrupole_coupling_size_MHz": 34.8, "highest_NQR_line_MHz": 10.4}}}, "structure": {"cell": {"a": 4.162, "c": 6.768}, "sites": [["Li", "2a", 0, 0, 0], ["Be", "2b", "1/3", "2/3", 0.1484], ["Sb", "2b", "1/3", "2/3", 0.7649]], "relaxed_in": "r²SCAN", "starting_structure": "a measured one from the Crystallography Open Database"}, "ground_state": {"method": "r²SCAN", "program": "dft", "energy_above_hull_meV_per_atom": 15, "magnetic_order": "none"}, "notes_on_the_results": {"notes": ["By Löwdin's projections, Sb's p orbital along the axis of Vzz holds 1.21 electrons, and the two across it 1.24 each on average. These counts move charge from anions to cations, so they compare only between sites with like neighbours, and to about 0.03 electron. In our tests an imbalance of under 0.2 electron followed the gradient poorly.", "The remaining notes are on the crystal's structure and ground state.", "The crystal lies 15 meV per atom above another structure of this formula, one from the Materials Project in space group F-43m.", "Without spin–orbit coupling, a narrow gap in r²SCAN of a compound of Sb, Te, Hg or Tl can be too wide as well as too narrow."]}, "run_times": {"this_property": ["r²SCAN single point with electric field gradients (6 atoms, 486 k-points): 6 s on 4 vCPUs (AMD EPYC).", "r²SCAN single point (6 atoms, 486 k-points): 7 s on 4 vCPUs (AMD EPYC).", "Together these used 52 vCPU-seconds."]}}